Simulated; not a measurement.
{"formula": "B3N3H3F3", "space_group": "R-3c", "property": "spin–orbit splittings at the band edges", "method": {"name": "r²SCAN with spin–orbit coupling", "program": "dft", "known_error": "In our tests on 11 semiconductors with no atom heavier than tellurium, r²SCAN's split-off energies were typically 5% under the measured ones (in Carrier and Wei, arXiv:cond-mat/0403409), while its gaps are usually too narrow, and its spin splittings have had only one test against measurement (Sakano et al., arXiv:1205.3005)."}, "notes": ["The bands, and so the gap, were made self-consistent with spin–orbit coupling, with no atom moved.", "The crystal has an inversion, which with time reversal keeps every level twofold, so no band's spins are split.", "Coordinates of k are in the reciprocal axes of the conventional cell.", "The remaining notes are on the crystal's structure and ground state.", "In a crystal of molecules, the gap in r²SCAN+rVV10 was typically 35 to 45% narrower than by G₀W₀ in our tests."], "values": {"r²SCAN_gap_without_the_coupling_eV": 6.04, "r²SCAN_gap_with_the_coupling_eV": 6.04, "valence_top_at": "near k = (0.53, 0.47, 0)", "conduction_bottom_at": "Γ", "valence_spin_splitting_meV": 0, "valence_spin_splitting_coefficient_α_eV_Å": 0, "conduction_spin_splitting_meV": 0, "conduction_spin_splitting_coefficient_α_eV_Å": 0}, "structure": {"cell": {"a": 11.28, "c": 6.506}, "sites": [["B", "18e", 0.1264, 0, 0.25], ["N", "18e", 0.8741, 0, 0.25], ["H", "18e", 0.7845, 0, 0.25], ["F", "18e", 0.2457, 0, 0.25]], "relaxed_in": "r²SCAN+rVV10", "starting_structure": "a calculated one from the Materials Cloud three-dimensional crystals database, as copied in the data set Massive Atomic Diversity"}, "ground_state": {"method": "r²SCAN+rVV10", "program": "dft", "energy_above_hull_meV_per_atom": 101, "magnetic_order": "none"}, "notes_on_the_results": {"notes": ["Without the coupling, neither edge is a threefold level that lies clear of the other bands, so no split-off energy is given."]}, "run_times": {"this_property": ["r²SCAN single point, 2 runs (24 atoms): 6 s (54 k-points) and 18 s (6×6×6 k-mesh) on 4 vCPUs (Intel Xeon).", "r²SCAN single point with band energies (24 atoms, 54 k-points, bands at 38 k-points): 5 s on 16 vCPUs (Intel Xeon).", "r²SCAN single point with band energies (24 atoms, 54 k-points, bands at 28 k-points): 12 s on 4 vCPUs (Intel Xeon).", "r²SCAN+SOC single point with band energies (24 atoms, 54 k-points, with a search for the band edges over many further k-points): 17 s on 16 vCPUs (Intel Xeon).", "Together these used 8.3 vCPU-minutes."]}}